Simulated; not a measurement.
{"material": "amorphous SiO₂/largely crystalline HfO₂ with an oxide layer of 50% B and 50% In", "family": "dipole layers between amorphous silica and largely crystalline hafnia", "design": {"dopant": "B", "codopant": "In", "share": 50}, "added_cations_1e14_per_cm2": {"B": 3.63, "In": 3.63}, "method": "Learned potentials made this structure. NEP89 quenched the two films, and PET-MAD relaxed them, and then, with every mass set to 25 u, melted the middle of the stack at 5000 K, held it at 3200 K for 4.5 ps, cooled it to 1400 K in 9 ps and then to 100 K, and relaxed it. r²SCAN at 500 eV (PAW, Γ point, dipole correction) then relaxed it for up to 12 steps, towards 0.12 eV/Å. Atoms tagged 0 stayed where the potentials put them, and those tagged 2 moved as one body. The undoped stacks' and crystalline oxides' values were calculated beforehand in the DFT code, with the same PAW files. A threshold shift is the vacuum step of a blank, which is the same stack with a layer of HfO₂, less this stack's.", "check_against_measurements": "This method missed its check: for six elements, differences between mean shifts were 0.32 V off, where 0.25 was allowed and predicting no change gives 0.44. That supports a large change's direction, and not its size. The other quantities are unchecked. No measured shift was compared for B. No measured shift was compared for In.", "limits": "There is no silicon channel, gate metal or fixed charge, and the layer was put at the interface by hand. The potentials have no explicit long-range electrostatics. PET-MAD's energies favour large dipoles more than r²SCAN's do, so it probably exaggerates differences between layers. The slab's free faces can set its gap. The melt's height is fixed by an assumed volume for each oxide, which the added thickness mostly repeats.", "note": "This is one small glass. Its step scatters from glass to glass by 0.6 to 1.2 V, depending on the layer, so only the mean of many is a prediction. A state's shares are as the DFT code divides it among the atoms, and another division would give other shares.", "zero_of_the_shifts": "The blank only adds HfO₂ to HfO₂, which should shift nothing, yet its vacuum step lies 0.26 ± 0.05 V from that of the stack with no layer, for an unknown cause. So the zero of these shifts is unsure by about that much, and those from the blank were mostly more negative than the measured ones. This layer's mean shift is negative from the blank and positive from the stack with no layer, so the calculation doesn't show which way it moves a threshold.", "threshold_shift_of_all_cells_V": {"mean": -0.071, "standard_error": 0.074, "cells": 126, "mean_from_the_stack_with_no_layer": 0.189}, "r2SCAN": {"vacuum_step_hafnia_less_silica_eV": -0.374, "slab_gap_eV": 3.348, "highest_filled_state_shares": {"O": 0.96, "Si": 0.0, "Hf": 0.04, "B": 0.0, "In": 0.0}, "lowest_empty_state_shares": {"O": 0.56, "Si": 0.05, "Hf": 0.05, "B": 0.02, "In": 0.32}, "threshold_shift_V": -1.448, "largest_force_left_eV_per_angstrom": 0.476, "dopants": {"B": {"effective_coordination_number": 2.96, "oxygen_bond_angstrom": 1.373, "share_of_its_oxygens_on_Si": 0.25, "share_of_its_oxygens_on_Hf": 0.5}, "In": {"effective_coordination_number": 4.0, "oxygen_bond_angstrom": 2.067, "share_of_its_oxygens_on_Si": 0.56, "share_of_its_oxygens_on_Hf": 0.44}}, "Si_O_Si_bridges": 39, "oxygens_on_one_Si": 18, "O_O_bonds": 0}, "structure_from_the_learned_potentials": {"cell_angstrom": [10.5, 10.5, 29.0], "elements": "O O Si O O O O O O Si Si Si Si O O Si O Si O O O Si Si O O Si O O Si O O O O Si O Si Si O O Si O O O O O O O O Si O O O Si O O O O Si Si Si Si O Si Si O O O O O Si O O Hf O O Hf O Hf Hf O O O Hf Hf O O Hf O Hf O Hf O O O Hf O Hf O O O O O Hf O O O O O O O O O O O O O O O O Hf O O Hf Hf O O O Hf O O Hf Hf O O O Hf O O Hf Hf O Hf Hf Hf O O O O O O B In O B B B O In O O In In O O", "tags": "11001001010010001110111011101010100111100110100101100101011000010011101021212121212121112222221211111221222211121111211111121122221122221221212211111111111111111111", "positions_angstrom": [[8.971, 8.758, 12.453], [4.33, 8.644, 10.009], [0.344, 5.976, 6.317], [9.718, 9.804, 5.505], [4.292, 2.227, 10.224], [4.152, 6.838, 8.004], [7.251, 0.693, 5.39], [10.13, 8.77, 14.897], [0.529, 8.757, 7.624], [5.807, 1.041, 13.882], [0.458, 9.596, 8.996], [3.5, 6.407, 6.576], [6.906, 5.645, 10.533], [6.832, 5.11, 6.867], [0.654, 3.058, 8.048], [5.507, 4.121, 6.735], [6.822, 10.214, 9.894], [9.418, 9.935, 11.451], [7.868, 5.577, 9.248], [6.113, 8.684, 8.009], [1.736, 2.482, 10.339], [5.51, 3.145, 9.754], [9.587, 7.801, 13.638], [4.323, 5.068, 6.12], [8.398, 0.704, 11.67], [1.797, 9.991, 11.616], [6.148, 5.172, 13.556], [5.189, 3.599, 8.243], [0.52, 2.133, 9.347], [5.562, 2.706, 5.863], [7.815, 5.454, 11.865], [8.28, 10.356, 7.593], [5.926, 0.572, 12.311], [6.818, 10.139, 8.276], [4.544, 0.043, 5.473], [3.039, 2.193, 11.221], [3.528, 1.405, 15.714], [2.038, 8.939, 12.834], [9.603, 9.385, 9.931], [5.759, 1.071, 6.026], [3.595, 9.379, 7.624], [6.136, 7.035, 10.594], [6.8, 2.249, 10.229], [9.48, 6.137, 7.246], [3.251, 3.291, 12.372], [8.721, 3.647, 7.597], [3.735, 7.748, 5.614], [1.631, 9.281, 10.143], [0.486, 8.895, 5.99], [9.696, 2.472, 10.172], [0.105, 6.765, 12.994], [1.92, 6.02, 6.794], [4.563, 8.34, 8.428], [8.351, 7.153, 14.471], [1.916, 9.595, 5.545], [5.742, 4.513, 10.576], [0.292, 7.362, 5.42], [4.727, 7.594, 11.199], [6.878, 0.844, 11.036], [8.717, 0.44, 6.121], [3.476, 9.358, 5.995], [0.119, 4.393, 5.838], [10.071, 3.192, 6.832], [10.119, 5.237, 16.91], [9.642, 1.796, 6.12], [0.574, 0.648, 8.62], [4.483, 0.518, 14.692], [2.888, 0.66, 11.754], [3.451, 2.983, 15.329], [8.234, 5.179, 7.734], [0.314, 0.149, 11.927], [5.866, 0.78, 7.623], [6.626, 5.818, 22.084], [0.408, 0.048, 17.587], [4.877, 6.932, 21.793], [5.546, 7.365, 17.169], [6.625, 4.445, 23.556], [7.184, 3.444, 17.692], [1.379, 3.155, 23.184], [7.418, 6.864, 17.428], [3.128, 4.446, 23.555], [6.493, 0.476, 19.834], [8.377, 8.405, 23.18], [4.282, 3.998, 13.872], [1.38, 9.66, 21.597], [4.043, 1.282, 17.255], [8.589, 6.504, 19.148], [0.8, 4.345, 17.635], [3.126, 5.818, 22.081], [3.126, 9.695, 23.556], [10.127, 0.572, 22.08], [10.127, 4.448, 23.557], [3.127, 2.005, 23.61], [6.627, 7.255, 23.609], [1.375, 10.429, 19.338], [1.378, 4.409, 21.6], [8.513, 8.287, 16.436], [8.027, 10.35, 16.866], [8.756, 1.98, 18.339], [2.039, 0.767, 15.563], [2.991, 5.541, 19.99], [8.375, 4.41, 21.601], [8.377, 3.154, 23.183], [10.035, 0.266, 20.048], [10.127, 2.006, 23.608], [3.126, 7.254, 23.606], [4.877, 1.683, 21.793], [10.127, 7.258, 23.608], [5.129, 9.188, 18.056], [5.699, 4.838, 17.506], [7.122, 0.499, 14.717], [8.375, 9.659, 21.596], [6.728, 1.857, 16.613], [3.577, 3.27, 19.252], [6.585, 8.444, 15.721], [2.531, 7.697, 15.454], [8.376, 6.934, 21.792], [3.344, 0.414, 19.955], [6.837, 5.794, 19.947], [0.018, 1.977, 17.44], [1.231, 2.166, 19.048], [6.16, 3.067, 19.313], [4.726, 1.605, 19.04], [6.627, 0.569, 22.083], [10.197, 4.901, 15.328], [3.049, 5.777, 14.1], [10.126, 9.698, 23.549], [1.378, 8.405, 23.18], [4.877, 9.656, 21.599], [1.378, 1.686, 21.793], [8.29, 0.03, 19.078], [1.604, 4.17, 19.522], [4.878, 4.407, 21.598], [6.628, 2.005, 23.609], [6.628, 9.696, 23.555], [4.878, 8.402, 23.182], [10.252, 5.661, 19.919], [8.377, 1.686, 21.792], [3.127, 0.569, 22.084], [4.934, 4.888, 19.411], [1.377, 6.935, 21.791], [4.172, 8.716, 19.648], [10.126, 5.82, 22.084], [4.878, 3.154, 23.182], [4.68, 6.906, 18.933], [2.332, 8.714, 19.074], [9.96, 6.822, 17.191], [5.053, 8.187, 12.668], [9.972, 2.585, 15.644], [3.524, 6.505, 11.288], [7.29, 0.735, 16.061], [6.279, 7.284, 13.992], [4.659, 6.613, 15.514], [10.311, 3.612, 14.788], [3.367, 6.739, 15.052], [7.302, 4.664, 12.912], [5.643, 2.621, 13.825], [9.485, 2.813, 12.117], [7.915, 3.52, 13.196], [0.27, 3.414, 13.534], [2.034, 6.794, 12.57], [1.618, 9.423, 14.945], [8.766, 4.705, 17.739], [8.644, 8.566, 18.712]]}, "structure_after_r2SCAN": {"cell_angstrom": [10.5, 10.5, 29.0], "elements": "O O Si O O O O O O Si Si Si Si O O Si O Si O O O Si Si O O Si O O Si O O O O Si O Si Si O O Si O O O O O O O O Si O O O Si O O O O Si Si Si Si O Si Si O O O O O Si O O Hf O O Hf O Hf Hf O O O Hf Hf O O Hf O Hf O Hf O O O Hf O Hf O O O O O Hf O O O O O O O O O O O O O O O O Hf O O Hf Hf O O O Hf O O Hf Hf O O O Hf O O Hf Hf O Hf Hf Hf O O O O O O B In O B B B O In O O In In O O", "tags": "11001001010010001110111011101010100111100110100101100101011000010011101021212121212121112222221211111221222211121111211111121122221122221221212211111111111111111111", "positions_angstrom": [[8.884, 8.623, 12.367], [4.421, 8.577, 10.015], [0.344, 5.976, 6.317], [9.718, 9.804, 5.505], [4.114, 2.226, 10.148], [4.152, 6.838, 8.004], [7.251, 0.693, 5.39], [10.137, 8.111, 14.716], [0.529, 8.757, 7.624], [5.613, 0.779, 13.859], [0.458, 9.596, 8.996], [3.5, 6.407, 6.576], [6.89, 5.503, 10.535], [6.832, 5.11, 6.867], [0.654, 3.058, 8.048], [5.507, 4.121, 6.735], [6.782, 10.195, 9.882], [9.345, 9.832, 11.412], [7.812, 5.612, 9.225], [6.113, 8.684, 8.009], [1.596, 2.484, 10.463], [5.379, 3.112, 9.755], [9.557, 7.44, 13.308], [4.323, 5.068, 6.12], [8.312, 0.595, 11.658], [1.713, 9.88, 11.657], [6.106, 4.85, 13.392], [5.189, 3.599, 8.243], [0.49, 2.121, 9.34], [5.562, 2.706, 5.863], [7.848, 5.007, 11.742], [8.28, 10.356, 7.593], [5.79, 0.551, 12.248], [6.818, 10.139, 8.276], [4.544, 0.043, 5.473], [2.957, 2.117, 11.274], [3.273, 1.045, 15.513], [1.904, 8.773, 12.83], [9.567, 9.358, 9.874], [5.759, 1.071, 6.026], [3.595, 9.379, 7.624], [6.226, 6.926, 10.926], [6.666, 2.228, 10.273], [9.48, 6.137, 7.246], [3.383, 3.076, 12.481], [8.721, 3.647, 7.597], [3.735, 7.748, 5.614], [1.597, 9.216, 10.141], [0.486, 8.895, 5.99], [9.569, 2.373, 10.011], [0.014, 6.531, 12.417], [1.92, 6.02, 6.794], [4.563, 8.34, 8.428], [8.329, 6.671, 14.04], [1.916, 9.595, 5.545], [5.621, 4.511, 10.512], [0.292, 7.362, 5.42], [4.665, 7.46, 11.171], [6.799, 0.806, 11.032], [8.717, 0.44, 6.121], [3.476, 9.358, 5.995], [0.119, 4.393, 5.838], [10.071, 3.192, 6.832], [10.158, 4.492, 16.667], [9.642, 1.796, 6.12], [0.574, 0.648, 8.62], [4.151, 0.269, 14.359], [2.795, 0.56, 11.718], [3.312, 2.665, 15.436], [8.234, 5.179, 7.734], [0.223, 0.036, 11.915], [5.866, 0.78, 7.623], [6.745, 4.915, 21.661], [0.588, -0.896, 17.05], [4.996, 6.029, 21.37], [5.572, 6.505, 16.82], [6.744, 3.542, 23.133], [7.3, 2.573, 17.346], [1.498, 2.252, 22.761], [7.456, 6.055, 17.082], [3.247, 3.542, 23.132], [6.605, -0.375, 19.469], [8.496, 7.502, 22.757], [4.276, 3.78, 14.106], [1.499, 8.757, 21.174], [3.725, 0.41, 16.928], [8.655, 5.705, 18.834], [0.835, 3.503, 17.268], [3.245, 4.915, 21.659], [3.245, 8.792, 23.133], [10.246, -0.331, 21.657], [10.246, 3.545, 23.134], [3.246, 1.102, 23.188], [6.746, 6.351, 23.186], [1.528, 9.588, 18.877], [1.497, 3.506, 21.177], [8.522, 7.508, 16.161], [7.95, 9.514, 16.553], [8.91, 1.098, 17.803], [1.712, 0.594, 15.265], [3.096, 4.631, 19.564], [8.494, 3.507, 21.178], [8.496, 2.251, 22.761], [10.193, -0.598, 19.598], [10.246, 1.103, 23.185], [3.245, 6.351, 23.184], [4.996, 0.78, 21.371], [10.246, 6.354, 23.185], [5.211, 8.366, 17.728], [5.815, 3.95, 17.088], [6.798, -0.111, 14.611], [8.494, 8.756, 21.173], [6.402, 0.793, 16.76], [3.719, 2.361, 18.818], [6.524, 7.687, 15.46], [2.803, 7.434, 15.359], [8.495, 6.031, 21.37], [3.497, -0.464, 19.524], [6.909, 4.926, 19.552], [0.211, 1.174, 16.867], [1.315, 1.288, 18.557], [6.302, 2.24, 18.959], [4.902, 0.693, 18.504], [6.746, -0.334, 21.661], [10.23, 4.352, 15.062], [2.748, 5.496, 13.854], [10.245, 8.795, 23.127], [1.497, 7.502, 22.757], [4.996, 8.753, 21.176], [1.497, 0.783, 21.37], [8.397, -0.76, 18.721], [1.741, 3.242, 19.111], [4.997, 3.504, 21.175], [6.747, 1.101, 23.187], [6.746, 8.792, 23.132], [4.996, 7.499, 22.76], [10.326, 4.827, 19.534], [8.496, 0.782, 21.37], [3.246, -0.334, 21.661], [5.036, 3.997, 19.01], [1.496, 6.031, 21.369], [4.24, 7.851, 19.284], [10.245, 4.917, 21.661], [4.997, 2.25, 22.759], [4.762, 6.041, 18.573], [2.419, 7.854, 18.633], [10.014, 6.072, 16.989], [4.778, 7.986, 12.696], [9.771, 2.077, 15.34], [3.482, 6.378, 11.037], [7.029, -0.149, 15.955], [6.303, 6.985, 13.558], [4.413, 5.653, 15.351], [10.277, 3.072, 14.524], [3.237, 6.275, 14.875], [7.262, 4.302, 12.824], [5.654, 2.343, 14.206], [9.394, 2.634, 11.958], [7.85, 3.164, 13.173], [0.323, 2.87, 13.311], [1.998, 6.672, 12.333], [1.498, 8.99, 15.114], [8.8, 3.931, 17.449], [8.672, 7.785, 18.351]]}, "run_times": ["melt and quench of 2 cells with the learned potential PET-MAD, 64 runs (164 atoms): 2,041 to 6,182 s each on 4 vCPUs (AMD EPYC, Intel Xeon).", "r²SCAN relaxation, 128 runs (164 atoms): 115 to 1,090 s each on 16 vCPUs (AMD EPYC, Intel Xeon).", "HSE06 single point, 4 runs (164 atoms): 442 to 849 s each on 16 vCPUs (AMD EPYC, Intel Xeon)."]}